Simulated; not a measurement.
{"formula": "CuMg5O6", "space_group": "C2/m", "property": "dielectric response", "method": {"name": "r²SCAN finite displacements for the vibrations and the Born charges, by forces and Berry phases, and HSE06 perturbation theory for the electronic permittivity, at 0 K, in its magnetic order", "program": "dft", "known_error": "In our tests of this method on magnetic insulators in which HSE06 gave a value, most of them with a U, the electronic permittivity was typically 5% from the measured one (12 crystals, whose mean errors reached 10%), and the static one typically 7% (15, many measured at room temperature, whose mean errors reached 21%)."}, "notes": ["Perturbation theory here doesn't take r²SCAN with spin, so the electronic permittivity is HSE06's, on the same structure.", "The indices and the reflectance, at normal incidence, hold well below the gap and above the vibrations, and the polarisability is by Clausius and Mossotti's relation. A single permittivity is a mean over directions, and the single index and the reflectance follow from the mean electronic permittivity. The principal indices are listed lowest first, and the birefringence is their spread.", "Tensors have x along a and y in the plane of a and b, and a Born tensor is that of the atom at its site's listed position, with a row for each direction of the field. An element's sites are numbered in the structure's order.", "The listed frequencies are harmonic, at Γ and transverse, with each degenerate set given once. Stability away from Γ wasn't calculated.", "The remaining notes are on the crystal's structure and ground state.", "r²SCAN can choose the wrong magnetic order, or give one to a crystal that really has none."], "caution": "Some of these results are doubtful; see the notes after them.", "values": {"static_permittivity": 11.1, "electronic_permittivity": 3.33, "ionic_permittivity": 7.81, "refractive_index": 1.83, "principal_refractive_indices": [1.783, 1.844, 1.849], "birefringence": 0.066, "reflectance_below_the_gap": 0.085, "electronic_polarisability_Å3_per_formula_unit": 11.7, "static_permittivity_tensor": [[12.7, 0, -2.0], [0, 9.65, 0], [-2.0, 0, 11.1]], "electronic_permittivity_tensor": [[3.24, 0, 0.1], [0, 3.42, 0], [0.1, 0, 3.33]], "born_charges_e": [{"site": "Cu", "mean": 1.82, "tensor": [[1.73, 0, 0.08], [0, 1.96, 0], [0.14, 0, 1.78]]}, {"site": "Mg1", "mean": 1.98, "tensor": [[2.08, 0, 0.17], [0, 1.62, 0], [0.09, 0, 2.25]]}, {"site": "Mg2", "mean": 1.97, "tensor": [[2.08, 0, -0.14], [0, 2.13, 0], [-0.01, 0, 1.7]]}, {"site": "Mg3", "mean": 2.17, "tensor": [[1.97, 0, 0.12], [0, 2.21, 0], [0, 0, 2.33]]}, {"site": "O1", "mean": -2.02, "tensor": [[-2.1, 0, 0.09], [0, -1.94, 0], [0.09, 0, -2.02]]}, {"site": "O2", "mean": -2.01, "tensor": [[-1.93, -0.19, -0.09], [-0.13, -2.09, -0.26], [-0.1, -0.26, -2.01]]}], "infrared_active_frequencies_cm-1": [187, 210, 231, 247, 300, 313, 361, 361, 393, 399, 405, 428, 447, 488, 490, 515, 522, 544], "permittivity_that_each_adds": [0.39, 0.03, 0.0, 0.14, 2.54, 0.06, 0.36, 0.16, 0.82, 0.01, 0.29, 1.82, 0.99, 0.06, 0.09, 0.03, 0.03, 0.0], "other_optical_frequencies_cm-1": [240, 281, 306, 324, 326, 362, 399, 410, 437, 445, 446, 504, 525, 550, 577], "highest_polar_longitudinal_frequency_cm-1": 714}, "structure": {"cell": {"a": 5.244, "b": 8.795, "c": 5.247, "beta": 112.06}, "sites": [["Cu", "2a", 0, 0, 0], ["Mg", "2d", 0, 0.5, 0.5], ["Mg", "4g", 0, 0.3356, 0], ["Mg", "4h", 0, 0.1631, 0.5], ["O", "4i", 0.266, 0, 0.7349], ["O", "8j", 0.2433, 0.1667, 0.2465]], "relaxed_in": "r²SCAN", "starting_structure": "a calculated one from the Alexandria database"}, "ground_state": {"method": "r²SCAN", "program": "dft", "energy_above_hull_meV_per_atom": 42, "magnetic_order": "antiferromagnetic"}, "notes_on_the_results": {"notes": ["Of the 7.81 that the ions add to the mean permittivity, 2.54 comes from the vibration at 300 cm⁻¹ (kinetic energy 62% Mg and 37% O), 1.82 from that at 428 cm⁻¹ (63% O and 37% Mg) and 0.99 from that at 447 cm⁻¹ (70% O and 30% Mg). The lowest vibration that adds 0.1 or more is at 187 cm⁻¹ (73% Cu, 15% Mg and 12% O), and adds 0.39. The polar vibrations' mean frequency, weighted by what each adds and taken over inverse squares, is 335 cm⁻¹.", "The lowest optical vibration's kinetic energy is 73% Cu, 15% Mg and 12% O, and the highest one's 100% O.", "Where the gap without exact exchange is narrow or closed, as it is here, HSE06's electronic permittivity can be far off.", "The structure's symmetry forbids piezoelectricity.", "For comparison, the crystal was relaxed again and calculated wholly in PBEsol, with a U of 7 eV on Cu. Its volume there is 0.4% larger. That gives a mean electronic permittivity of 3.95 and a static one of 12.0, with the lowest vibration at 182 cm⁻¹. That relaxation, and any run in PBEsol with phonons or Berry phases, count in this record's times, but not in its values.", "The remaining notes are on the crystal's structure and ground state.", "Without a U, the gap in r²SCAN of a compound with moments on an open d shell can be several times too narrow."]}, "run_times": {"this_property": ["r²SCAN finite-difference Γ-point phonons with their ground state (24 atoms, 108 k-points, spin-polarised): 26 min on 16 vCPUs (AMD EPYC).", "r²SCAN single point with Berry-phase polarisation, 23 runs (24 atoms, 256 k-points, spin-polarised): 2.0 to 5.5 min each on 16 vCPUs (AMD EPYC), summing to 90 min.", "HSE06 single point (24 atoms, 45 k-points, spin-polarised): 46 s on 16 vCPUs (AMD EPYC).", "HSE06 DFPT permittivity and Born charges with their ground state (24 atoms, 45 k-points, spin-polarised): 23 min on 32 vCPUs (AMD EPYC).", "PBEsol+U single point, 4 runs (24 atoms, spin-polarised): from 11 s (32 k-points, light settings) to 24 s (42 k-points) on 4 vCPUs (AMD EPYC), summing to 65 s.", "PBEsol+U single point (24 atoms, 180 k-points, spin-polarised): 15 s on 16 vCPUs (AMD EPYC).", "PBEsol+U search for the lowest filling of the orbitals, 2 runs (24 atoms, 12 k-points, spin-polarised, light settings): 5 to 34 s each on 4 vCPUs (AMD EPYC).", "PBEsol+U relaxation (24 atoms, 42 k-points, spin-polarised, 6 steps): 15 s on 16 vCPUs (AMD EPYC).", "PBEsol+U single point with band energies, 3 runs (24 atoms, 180 k-points, spin-polarised): from 14 s (bands at 17 k-points) to 23 s (bands at 79 k-points) on 16 vCPUs (AMD EPYC), summing to 54 s.", "PBEsol+U DFPT Γ-point phonons, permittivity and Born charges with their ground state (24 atoms, 75 k-points, 144-point k-mesh for the field's response in a reduced basis, spin-polarised): 30 min on 16 vCPUs (AMD EPYC).", "Together these used 52 vCPU-hours."]}}